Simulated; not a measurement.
{"formula": "La3MnAlS7", "space_group": "P6_3", "property": "refractive index and optical absorption", "method": {"name": "r²SCAN by independent particles, moved to HSE06's gap, without excitons, local fields, phonons or spin–orbit coupling", "program": "dft", "known_error": "We have no test on magnets, and in our tests on 54 other crystals with direct gaps over 1.2 eV, it missed the refractive index measured below the gap by 3% on average."}, "notes": ["In a magnet one shift for all transitions is crude, and those within an ion's own shell, which colour many such crystals, are missing. r²SCAN misplaces the f levels of La, so the transitions from or to them are unreliable.", "The onsets share the error of HSE06's gap. In our tests on eight chalcogenides of divalent manganese, HSE06 missed the measured gap by 0.3 eV on average, and was about 1 eV too narrow in the one oxide.", "Coordinates of k are in the reciprocal axes of the conventional cell.", "The remaining notes are on the crystal's structure and ground state.", "r²SCAN can choose the wrong magnetic order, or give one to a crystal that really has none."], "caution": "The crystal's structure or ground state is in some doubt; see the notes after the results.", "structure": {"cell": {"a": 10.261, "c": 6.063}, "sites": [["La", "6c", 0.1379, 0.3749, 0], ["Mn", "2a", 0, 0, 0.2812], ["Al", "2b", "1/3", "2/3", 0.4196], ["S", "2b", "1/3", "2/3", 0.785], ["S", "6c", 0.087, 0.2332, 0.5392], ["S", "6c", 0.1033, 0.5843, 0.2739]], "relaxed_in": "r²SCAN", "starting_structure": "a calculated one from the Materials Project"}, "values": {"refractive_index_at_long_wavelengths": 2.45, "electronic_permittivity": 6.0, "refractive_index_at_589_nm": 2.59, "refractive_index_at_589_nm_by_polarisation": {"across c": 2.59, "along c": 2.58}, "birefringence_at_long_wavelengths": 0.009, "birefringence_at_589_nm": 0.001, "abbe_number": 13, "onset_of_direct_absorption_at_1_per_μm_eV": 3.11, "onset_above_band_gap_eV": 0.11, "onset_of_direct_absorption_at_10_per_μm_eV": 3.44, "direct_absorption_at_589_nm_per_μm": 0, "efficiency_of_an_ideal_solar_cell_0.5_μm_thick_by_direct_absorption_percent": 3.2}, "ground_state": {"method": "r²SCAN", "program": "dft", "energy_above_hull_meV_per_atom": 0, "magnetic_order": "antiferromagnetic"}, "notes_on_the_results": {"notes": ["Every transition is moved up by 0.94 eV, which makes the least direct gap 3.11 eV, as in HSE06. The band gap in HSE06 is 3.00 eV, and without phonons nothing is absorbed between the two.", "The transition across r²SCAN's least direct gap, at a point near k = (0.25, 0.08, 0.43), is weak: its Kane energy 2|p|²/m is 0.08 eV, as a mean over polarisations (0.04 across c and 0.14 along c). The first transition at that point whose mean Kane energy is 1 eV or more lies 2.07 eV higher.", "Up to 10 eV, the mean ε₂, smoothed, has peaks of 2.5 at 3.6 eV and 9.5 at 7.2 eV.", "Sunlight (AM1.5G) offers 1.9 mA/cm² above the band gap of 3.00 eV, of which a film 500 nm thick on a mirror, with no reflection at its front, absorbs 1.3. With only the radiative loss of a perfect absorber with that gap, a film's efficiency would be 3.2%.", "The remaining notes are on the crystal's structure and ground state.", "Without a U, the gap in r²SCAN of a compound with moments on an open d shell can be several times too narrow."]}, "run_times": {"this_property": ["HSE06 single point with band energies (24 atoms, 16 k-points, bands at 3 k-points, spin-polarised): 5.5 min on 16 vCPUs (AMD EPYC).", "r²SCAN single point with independent-particle optics, 2 runs (24 atoms, 72 k-points, spin-polarised): 49 s (1 k-point for the optics, 123 empty bands) and 84 min (185 empty bands) on 16 vCPUs.", "Together these used 24 vCPU-hours."]}}